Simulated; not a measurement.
{"formula": "Ba2MnO4", "space_group": "I4/mmm", "property": "effective masses", "method": {"name": "r²SCAN+U without spin–orbit coupling or phonons, as the bare bands' conductivity masses, averaged over each edge's carriers at 300 K", "program": "The DFT code and BoltzTraP2 26.3.1", "known_error": "We have no test on magnets, whose masses depend strongly on the functional and the U."}, "notes": ["A carrier's mass is the harmonic mean over directions.", "The distance to the next band is the least at one k-point, among the states within 0.1 eV of the edge.", "The moments are held in their order, which a real crystal may have lost at 300 K. Another order, even of nearly the same energy, can halve or double a heavy mass.", "Values are capped at 50 mₑ. A heavier mass is only rough, and the interpolation's noise can make it far too light.", "These masses can depend strongly on the U, and with the same U two codes differed by a quarter in one of our tests. Real carriers in such a crystal may hop as small polarons, which are left out.", "The remaining notes are on the crystal's structure and ground state.", "In our tests on oxides, the gap in r²SCAN with a U missed measured ones by 0.5 eV on average, and was about as often too wide as too narrow.", "r²SCAN+U can choose the wrong magnetic order, or give one to a crystal that really has none."], "caution": "Some of these results are doubtful; see the notes after them.", "values": {"electron_mass_mₑ": 0.43, "electron_masses_by_direction_mₑ": {"in the ab plane": 0.29, "along c": "over 50"}, "electron_density_of_states_mass_mₑ": 1.5, "effective_density_of_conduction_states_at_300_K_per_cm3": 4.4e+19, "distance_to_the_next_conduction_band_of_its_spin_eV": 1.35, "hole_mass_mₑ": 1.7, "hole_masses_by_direction_mₑ": {"in the ab plane": 2.4, "along c": 1.1}, "hole_density_of_states_mass_mₑ": 4.4, "effective_density_of_valence_states_at_300_K_per_cm3": 2.3e+20, "distance_to_the_next_valence_band_of_its_spin_eV": 0.01}, "structure": {"cell": {"a": 3.93, "c": 13.259}, "sites": [["Ba", "4e", 0, 0, 0.356], ["Mn", "2a", 0, 0, 0], ["O", "4c", 0, 0.5, 0], ["O", "4e", 0, 0, 0.1451]], "relaxed_in": "r²SCAN+U (U = 1.7 eV on Mn)", "starting_structure": "a calculated one from the Materials Project"}, "ground_state": {"method": "r²SCAN+U", "program": "dft", "energy_above_hull_meV_per_atom": 27, "magnetic_order": "antiferromagnetic"}, "notes_on_the_results": {"notes": ["Electrons: 0.29 mₑ in the ab plane and over 37000 along c, with a harmonic mean of 0.43. Their density-of-states mass, with all bands and valleys, is 1.45 mₑ. At the edge's own wavevector, the next band of its spin lies 1.55 eV higher. Among the states within 0.1 eV of the edge, that vertical distance falls to about 1.35 eV.", "The gap of these bands, 0.71 eV, is well under HSE06's, 1.73, but HSE06 can overstate the gaps of such compounds, so either may be the nearer.", "The magnetic cell is twice as large as the crystal's primitive cell. That folds the bands, so the next band can be the same one, brought from another wavevector.", "The remaining notes are on the crystal's structure and ground state.", "Learned potentials relaxed some other structures of this formula and put them higher, and DFT didn't calculate them, so one may still be lower."]}, "run_times": {"this_property": ["r²SCAN+U single point with band energies, 7 runs (14 atoms, 200 k-points, spin-polarised): from 10 s (bands at 2 k-points) to 36 s (bands at 280 k-points) on 16 vCPUs (AMD EPYC), summing to 2.6 min.", "BoltzTraP2, band interpolation and Boltzmann transport (14 atoms, 20 bands, 802 irreducible k-points): 33 s on 4 vCPUs (AMD EPYC).", "Together these used 44 vCPU-minutes."]}}